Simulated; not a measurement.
{"formula": "AgMg2InS4", "space_group": "I-42m", "property": "point defect", "of": {"defect": "Sr on Ag's site"}, "method": {"name": "HSE06 supercell at one k-point, with the atoms held where r²SCAN left them after a search in PBEsol, and corrected for its size", "program": "VASP 6.6.1, with our DFT code for the band gap and the permittivities, and pydefect 0.10.1 for the correction", "known_error": "Twenty donors' levels were 0.13 eV from measured ones on average, but the eight deeper than 0.1 eV were 0.3 off and the worst 1.2."}, "notes": ["Charges from +1 to −1 were calculated, in a supercell of 48 atoms whose images lie 10.8 Å apart. There, at one mean-value k-point, away from Γ, VASP relaxed eleven defect structures with PBEsol, and then, with r²SCAN, the best at each charge that the defect held. A relaxation stops, often at its first step in the second functional, once it is predicted to gain under 4 meV more in the first or 8 meV in the second, and that gain is counted. One that runs out of steps may have up to 50 meV left. The size correction (after Kumagai and Oba) uses a static permittivity of 7.4 to 7.6 by axis.", "Only the nearest neighbours are listed, so longer bonds may be left out.", "The remaining notes are on the crystal's structure and ground state.", "r²SCAN puts Cu's and Ag's filled d levels too high, so such a compound's gap is typically 0.6 to 1.1 eV too narrow, and can close."], "caution": "Some of these results are doubtful; see the notes after them.", "structure": {"cell": {"a": 5.797, "c": 11.238}, "sites": [["Ag", "2a", 0, 0, 0], ["Mg", "4d", 0, 0.5, 0.25], ["In", "2b", 0, 0, 0.5], ["S", "8i", 0.2429, 0.2429, 0.3698]], "relaxed_in": "r²SCAN", "starting_structure": "a calculated one from the Alexandria database"}, "values": {"host_band_gap_eV": 2.82, "stable_charges": [1, 0], "further_charges_may_be_stable": true, "transition_levels": [{"charges": "+1/0", "above_valence_band_eV": 2.76, "below_conduction_band_eV": 0.06, "kind": "shallow donor"}]}, "ground_state": {"method": "r²SCAN", "program": "our DFT code", "energy_above_hull_meV_per_atom": 15, "magnetic_order": "none"}, "notes_on_the_results": {"notes": ["VASP then ran HSE06 on three of the defect's structures and on the perfect cell, with the atoms held. Those are the states that were stable in r²SCAN or might become so, and the hybrid hasn't tested any other charge. The valence-band top is the perfect cell's highest level, moved by r²SCAN's step from its k-point to the true top, and the gap of 2.8 eV is HSE06's by our DFT code.", "As the Fermi level rises through the gap, the defect's charge goes from +1 to 0. (+1/0) is shallow: no deeper state of its electron was found, and a hydrogen-like model with a calculated band mass of 0.25 free-electron masses binds it by roughly 0.061 eV. No negative state was found to be stable in the gap (but no starting structure put a second electron into the first one's distortion).", "Counting from the valence-band top, the study from r²SCAN's energies, in the same gap, has (+1/0) at 2.68 eV. That study's energy at a charge of 0 isn't plain r²SCAN's, whose self-interaction tends to spread a carrier. The trapped electron's energy is taken from its orbital, as calculated in the same structure without that carrier. Not all of that study's levels are settled.", "At a charge of +1, it has 4 S at 2.79 Å, where Ag had 4 S at 2.57 Å.", "At a charge of −1 the extra electrons spread widely from each of the search's usual starting structures that settled in PBEsol, whose conduction band lies too low. So four distorted starting structures were relaxed again at a k-point where that band lies 0.51 eV higher. The lowest structure that kept those electrons localised was relaxed in r²SCAN at the usual k-point, and kept them there too.", "A shallow level's depth isn't the hybrid's own, since the model takes its mass and permittivity from the study in r²SCAN. HSE06 often makes so wide a gap too narrow, by a few tenths of an eV or, in the widest, by over 2 eV, so levels may lie further from one edge or both than is given, and one just inside the true gap may be missed."]}, "run_times": {"this_property": ["Our DFT code, r²SCAN single point (8 atoms, 75 k-points): 7 s on 4 vCPUs (AMD EPYC).", "Our DFT code, HSE06 single point (8 atoms, 75 k-points): 27 s on 16 vCPUs (AMD EPYC).", "Our DFT code, r²SCAN single point with band energies (8 atoms, 5×5×5 k-mesh, bands at 4 k-points): 8 s on 4 vCPUs (AMD EPYC).", "Our DFT code, r²SCAN DFPT Γ-point phonons, permittivity and Born charges with their ground state (8 atoms, 75 k-points, further k-points of its own for the field's response): 19 s on 16 vCPUs (AMD EPYC).", "pydefect, finite-size charge corrections, 17 runs: 2 to 4 s each on 4 vCPUs (AMD EPYC), summing to 42 s.", "Its runs, timed or not, include those on the perfect crystal, and the semilocal search for the defect's structures."]}}